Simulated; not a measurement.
{"formula": "C2H12MoN6O4", "space_group": "P2_1/m", "property": "Bader charges", "method": {"name": "r²SCAN+rVV10, with Bader's analysis of the density", "program": "our DFT code", "known_error": "In our tests on over 100 crystals, our DFT code's and VASP's mean charges of an element differed by 0.01 e in the median, and by about 0.3 e at most, in perchlorates, where our DFT code's match a calculation with all the electrons."}, "notes": ["Sites are numbered by element in the order of the structure's list, and are given only where an element's atoms differ by 0.05 e or more.", "A Bader charge is not an oxidation state: in a salt it's usually smaller, and in an alloy it also counts how the atoms share the space.", "Our own script averages the atoms' charges, and gives any maximum of the density on a bond between two like atoms of a non-metal or metalloid to those atoms.", "The remaining notes are on the crystal's structure and ground state.", "In a crystal of molecules, the gap in r²SCAN+rVV10 was typically 35 to 45% narrower than by G₀W₀ in our tests."], "structure": {"cell": {"a": 6.451, "b": 7.039, "c": 10.303, "beta": 98.44}, "sites": [["Mo", "2e", 0.2301, 0.25, 0.24], ["C", "2e", 0.4197, 0.25, 0.8882], ["C", "2e", 0.8008, 0.25, 0.4981], ["O", "2e", 0.2467, 0.25, 0.4117], ["O", "2e", 0.4897, 0.25, 0.1999], ["O", "4f", 0.1004, 0.0409, 0.1768], ["N", "2e", 0.6265, 0.25, 0.8904], ["N", "2e", 0.8854, 0.25, 0.6238], ["N", "4f", 0.237, 0.5863, 0.5662], ["N", "4f", 0.3185, 0.0853, 0.8897], ["H", "4f", 0.1015, 0.6272, 0.3235], ["H", "4f", 0.1594, 0.0756, 0.8788], ["H", "4f", 0.2326, 0.0386, 0.5153], ["H", "4f", 0.2936, 0.6273, 0.1195], ["H", "4f", 0.3212, 0.5939, 0.657], ["H", "4f", 0.3965, 0.5379, 0.8774]], "relaxed_in": "r²SCAN+rVV10", "starting_structure": "a calculated one from the Materials Project"}, "values": {"mean_charges_e": {"Mo": 2.68, "C": 1.84, "O": -1.08, "N": -1.33, "H": 0.5}, "charges_of_unlike_sites_e": {"O1": -1.05, "O2": -1.1, "O3": -1.08}, "mean_basin_volumes_Å3": {"Mo": 11.5, "C": 4.3, "O": 18.1, "N": 16.6, "H": 2.6}}, "ground_state": {"method": "r²SCAN+rVV10", "program": "our DFT code", "energy_above_hull_meV_per_atom": 7, "magnetic_order": "none"}, "notes_on_the_results": {"notes": ["The basins leave out 3% of the cell, where the density is under 0.001 electrons per bohr³."]}, "run_times": {"this_property": ["Our DFT code, r²SCAN+rVV10 single point with Bader charges (50 atoms, 90 k-points): 17 s on 16 vCPUs (AMD EPYC)."]}}